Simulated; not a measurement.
{"formula": "NaVO2F2", "space_group": "P2_1", "property": "point defect", "of": {"defect": "Na on V's site"}, "method": {"name": "r²SCAN supercell at one k-point, searched from several starting structures in PBEsol, corrected for its size, and set against HSE06's band edges", "program": "VASP 6.6.1, with our DFT code for the band edges and the permittivity, and pydefect 0.10.1 for the correction"}, "notes": ["Charges from +4 to −4 were calculated, in a supercell of 72 atoms whose images lie 9.5 Å apart. There, at one mean-value k-point, away from Γ, VASP relaxed 34 defect structures with PBEsol, and then, with r²SCAN, the best at each charge that the defect held. A relaxation stops, often at its first step in the second functional, once it is predicted to gain under 4 meV more in the first or 8 meV in the second, and that gain is counted. One that runs out of steps may have up to 50 meV left. The size correction (after Kumagai and Oba) uses a static permittivity of 6 to 23 by axis.", "Each charge's spin was chosen at a k-point that splits degenerate levels, and in PBEsol unless another came close there, so a higher one may be the true one. This Na has no valence electron left to give once the defect's charge is −4, so at −2 the further holes are on the host's atoms. Only the nearest neighbours are listed, so longer bonds may be left out.", "The remaining notes are on the crystal's structure and ground state.", "In a chromate or an alkali metal's vanadate, the gap in r²SCAN can be too wide, as four were by 15 to 23% in our tests."], "caution": "Some of these results are doubtful; see the notes after them.", "structure": {"cell": {"a": 6.38, "b": 3.532, "c": 7.151, "beta": 109.55}, "sites": [["Na", "2a", 0.1294, 0, 0.2143], ["V", "2a", 0.3638, 0.0394, 0.7854], ["O", "2a", 0.2162, 0.0427, 0.5582], ["O", "2a", 0.4065, 0.5116, 0.8598], ["F", "2a", 0.1237, 0.9988, 0.8873], ["F", "2a", 0.3587, 0.4985, 0.2423]], "relaxed_in": "r²SCAN", "starting_structure": "a measured one from the Crystallography Open Database"}, "values": {"stable_charges": null, "transition_levels": null}, "ground_state": {"method": "r²SCAN", "program": "our DFT code", "energy_above_hull_meV_per_atom": 0, "magnetic_order": "none"}, "notes_on_the_results": {"notes": ["The band edges are HSE06's, by our DFT code, 3.9 eV apart. Aligned by the mean electrostatic potential, HSE06's valence-band top lies 0.72 eV below r²SCAN's, and its conduction-band bottom 0.56 eV above r²SCAN's, whose gap is 2.57 eV with the supercell's settings. Unless it is said below, a deep level stays put while those edges move, so its depth changes by that edge's shift.", "The defect's levels aren't settled, since at a charge of +2, +1 and −2 a run didn't finish or didn't settle, and at a charge of +4 the whole cell rearranged. Started from the same rearrangement, the perfect supercell gains nothing that matters in PBEsol, so the rearrangement is the defect's own, and reaches too far for this cell.", "The study goes on without counting those runs of the defect, so none of the numbers below is settled. As the Fermi level rises through the gap, the defect's charge goes from +3 to +1, then −1, then −2, then −3. (+3/+1) lies 1.62 eV above the valence-band top and 2.24 eV below the conduction-band bottom. It takes more than one electron at once (negative U), and there the charge +2 lies 0.40 eV higher. (+1/−1) lies 1.84 eV above the valence-band top and 2.02 eV below the conduction-band bottom. It takes more than one electron at once, but there the charge 0 lies 0.03 eV higher, so near that a negative U isn't shown. (−1/−2) lies 2.92 eV above the valence-band top and 0.94 eV below the conduction-band bottom. (−2/−3) lies 3.36 eV above the valence-band top and 0.50 eV below the conduction-band bottom.", "At a charge of −3, with one unpaired electron and 47% of the atoms' spin on two V, it has 2 F at 2.13 to 2.16 Å and 3 O at 2.20 to 2.37 Å, where V had 3 O at 1.58 to 1.93 Å and 2 F at 1.85 to 1.91 Å, and lies 0.4 Å off the site, and one O atom has moved 1.5 Å away from the defect's site, and two O have formed a bond of 1.33 Å. At a charge of −2, it has 2 F at 2.12 to 2.14 Å and 3 O at 2.18 to 2.47 Å, where V had 3 O at 1.58 to 1.93 Å and 2 F at 1.85 to 1.91 Å, and lies 0.3 Å off the site, and one O atom has moved 1.5 Å away from the defect's site, and two O have formed a bond of 1.33 Å. At a charge of −1, with one unpaired electron and 81% of the atoms' spin on two O, it has 2 F at 2.11 to 2.14 Å and 3 O at 2.20 to 2.51 Å, where V had 3 O at 1.58 to 1.93 Å and 2 F at 1.85 to 1.91 Å, and lies 0.3 Å off the site, and one O atom has moved 1.5 Å away from the defect's site, and two O have formed a bond of 1.30 Å. At a charge of +1, with one unpaired electron and 92% of the atoms' spin on three O, it has 2 F at 2.11 Å and 3 O at 2.21 to 2.39 Å, where V had 4 O at 1.58 to 2.47 Å and 2 F at 1.85 to 1.91 Å (of which 1 O is now 2.81 Å away), and one O atom has moved 2.2 Å away from the defect's site, and two O have formed a bond of 1.32 Å. At a charge of +3, with three unpaired electrons and 94% of the atoms' spin on four O, it has 3 F at 2.08 to 2.41 Å and 3 O at 2.46 to 2.52 Å, where V had 4 O at 1.58 to 2.47 Å and 2 F at 1.85 to 1.91 Å (of which 1 O is now 2.63 Å away), and lies 0.9 Å off the site, and 2 O atoms have moved 1.5 to 2.0 Å off their sites, and two O have formed a bond of 1.23 Å.", "Formation energy, not settled: 5.97 eV with the Fermi level in mid-gap (0.99 eV at the valence-band top and 2.60 eV at the conduction-band bottom), under the conditions of growth that favour the defect most, with chemical potentials, counted from the elements at 0 K, of −3.13 eV for Na and −6.04 eV for V, in equilibrium with O₂ gas at 1000 K and 1 bar and solid NaF from the Materials Project. Under the conditions that favour it least, it costs 1.35 eV more.", "At a charge of +1 the defect can capture an electron from the conduction-band bottom, which frees 1.99 eV. Its luminescence isn't settled, since its levels aren't, so these numbers are only for information. The atoms then move, by 8.5 amu^½ Å in mass-weighted distance, and give 1.20 eV to phonons, so the emission peaks at 0.79 eV. Of that relaxation, 0.25 eV is the correction for the cell's size, mostly for the ions' polarisation beyond it. The motion and its forces are only those within the cell. By the forces that set off that motion, the phonons' mean energy is 56 meV, and so the Huang–Rhys factor is 21. That makes the band 0.61 eV wide at half its height in the cold, and 0.68 eV at 300 K. The two states' parabolas cross 0.13 eV up, which is the classical barrier to capture without light. Any error in HSE06's gap passes into these energies. This capture is at the level (+1/0), 1.87 eV above the valence-band top and 1.99 eV below the conduction-band bottom. That isn't among the levels above, since the state at a charge of 0 misses being stable by 0.03 eV where it comes nearest. In that state, it has 2 F at 2.10 Å and 3 O at 2.22 to 2.44 Å, where V had 4 O at 1.58 to 2.47 Å and 2 F at 1.85 to 1.91 Å (of which 1 O is now 2.74 Å away), and one O atom has moved 1.9 Å away from the defect's site, and two O have formed a bond of 1.39 Å.", "At a charge of +4, +3, +2, +1 and −2 at least one starting structure didn't settle, or rearranged the whole cell, and is left out. The spin isn't settled, since with one unpaired electron the charge of +3 lies only about 0.01 eV higher than with three. Not every starting structure settled in the search for a distortion that traps a hole at a charge of −2, so a lower state at a charge of −1 may have been missed.", "These further numbers aren't settled. Another state at a charge of +4 isn't counted, since the whole cell rearranged. If it is counted, then by r²SCAN's own states, at +4, +3, +2, +1, 0, −1, −2, −3 and −4, the uncounted state at a charge of +4 misses being stable by 0.36 eV. At a charge of −1 the search for a trapped hole found one that is bound by 2.48 eV, but its level reached the gap's other edge, where this method can't follow it. The distortion that traps the hole costs 0.81 eV, so that its light would peak at 0.57 eV."], "on_the_method": {"known_error": "This sort of defect wasn't checked systematically, but donors' levels deeper than 0.1 eV were 0.4 eV from measured ones on average, and anion vacancies' 0.6 eV; formation energies were 0.5 eV off for Schottky and Frenkel pairs, nearly all in halides, and a like calculation of neutral oxygen vacancies was 0.8 eV off."}}, "run_times": {"this_property": ["Our DFT code, r²SCAN single point (12 atoms, 60 k-points): 9 s on 4 vCPUs (AMD EPYC).", "Our DFT code, HSE06 single point with band energies (12 atoms, 60 k-points, bands at 4 k-points): 59 s on 16 vCPUs (AMD EPYC).", "Our DFT code, r²SCAN single point with band energies (12 atoms, 128 k-points, bands at 4 k-points): 13 s on 4 vCPUs (AMD EPYC).", "Our DFT code, r²SCAN DFPT Γ-point phonons, permittivity and Born charges with their ground state (12 atoms, 60 k-points, further k-points of its own for the field's response): 30 s on 16 vCPUs (AMD EPYC).", "pydefect, finite-size charge corrections, 50 runs: 2 to 4 s each on 4 vCPUs, summing to 2.3 min.", "Its runs, timed or not, include those on the perfect crystal, and any on an element, but not those behind its hull of competing phases."]}}